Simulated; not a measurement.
{"step": "C2H4* → 2 CH2*", "face": "C54-TiSi₂(131)", "about": "Part of a network of reactions for the thermal atomic layer deposition of TiSi2 on itself. The slab was cut from the crystal at rev-vdW-DF2's lattice (a = 4.805, b = 8.267, c = 8.541 Å), and is 7.5 Å thick, with its lowest 50% of atoms held and Si and Ti outermost. In rev-vdW-DF2 its surface energy is 10% above that of the lowest face that was tried, (111), at chemical potentials midway between those of the film's equilibria with its two neighbouring solids. In rev-vdW-DF2's tests of this slab with Cl, CO and an adatom, a finer k-mesh than the energies' moved an energy of adsorption by up to 0.01 eV (0.8%), a wider cell (where the site was the same) by 0.008 eV (0.5%), and more held layers by 0.01 eV (0.7%), where the percentages are of those energies' mean size. By rev-vdW-DF2's static energies this ending would take up more Si even at the film's Si-poor limit, so a lone fragment here binds to a face that would probably be partly covered. The film is taken to be this form of the crystal, though it may grow in another, or be amorphous.", "method": "Plane-wave PAW DFT in our DFT code. rev-vdW-DF2 made the structures and vibrations, from starts that learned potentials proposed, and r²SCAN+rVV10, optB88-vdW and RPBE are single points on those structures. optB88-vdW is close kin to rev-vdW-DF2, so their agreement shows little, and RPBE has no dispersion, so it binds large fragments too weakly. A star marks what is adsorbed. Each fragment is alone in its cell on a clean face, where a film that grows is crowded and rough. Energies are electronic, with no zero-point energy unless they say so. The slab is Ti24Si48, with its lowest 36 atoms held, in a cell of 1.11 nm² by 22.5 Å, with a dipole correction. Its k-mesh is 2×2 shifted for structures and 3×3 shifted for energies, which are extrapolated from a Gaussian smearing of 0.2 eV. Each energy had a search for lower electronic states. rev-vdW-DF2's also tested for a magnet, and the other methods have spin only where it found one. Wavenumbers are with the slab held still, so by the reduced mass the stretch of a bond to one of its atoms is too low, by up to about half where that atom is much the lighter. Reactants and products are each at their lowest found, and apart, from runs that aren't among those timed here. Free molecules and solids were relaxed in rev-vdW-DF2 too, in cells and meshes of their own, and each method has one cutoff for them and the slab. Atoms count as bonded within 1.22 times the sum of their covalent radii plus 0.1 Å, and hollows of different stacking aren't told apart.", "search": "The learned potential PET-MAD began 18 scans and 40 guesses with the bonds half made, and refined the lowest, which it also tried at 24 other places. Another learned potential climbed from 32 copies of the lowest tops. DFT tried 2 of the lowest paths, and a lower one may exist. Moves between sites and conformers are taken to be faster than the step. One calculator jumped between all these structures, which is the likely cause of any warning on its trajectory's energy.", "known_errors": ["Against 15 barriers of small molecules on Ru, Rh, Ir and NiAl, derived from measurements (three are those of functionals that match molecular beams, one of them RPBE), the mean absolute error was 0.41 eV (46% of the mean size) in rev-vdW-DF2, 0.50 (55%) in r²SCAN+rVV10, 0.35 (39%) in optB88-vdW and 0.16 (18%) in RPBE. On average rev-vdW-DF2 put the 7 from the gas 0.56 eV (77%) too low, the 5 splittings on the surface 0.29 eV (31%) too low and the 3 recombinations 0.28 eV (22%) too high. In rev-vdW-DF2, 29 differences between them of over 0.2 eV (0.87 on average) were 58% off, and 86% had the right sign. So rev-vdW-DF2 missed our pass mark (0.2 eV and 25%, with differences under 50% off and 85% right in sign). RPBE met it. Trends between faces are barely tested. No measured case had a halogen, a precursor or a large ligand, or was on Mo or a silicide.", "A random 162 steps were searched again on PET-MAD alone, about three times as hard and from another seed. In rev-vdW-DF2 its top was over 0.1 eV lower (about 14% of a typical barrier) in 24, and that much higher in 11. Only 10 of the lower ones were converged saddles that lead to the products, and those were at most 0.5 eV lower.", "As a test of the program alone, VASP made r²SCAN+rVV10 single points on the same structures for 1099 steps of smaller fragments without spin. Its barriers differed from our DFT code's by a mean 0.004 eV (0.6% of their mean size), and by at most 0.03."], "outcome": "The top is a saddle that was converged on DFT's forces, with a negative curvature along its mode. DFT relaxations from its two sides gave the structures before and after it. Those could stop at 0.05 eV/Å, so either may be a shelf and no true minimum.", "top_above_the_reactants_eV": {"rev-vdW-DF2": 1.36, "r²SCAN+rVV10": 1.45, "optB88-vdW": 1.38, "RPBE": 1.51, "range": "0.15 eV, 11% of their mean size (0.09 eV without RPBE)"}, "top_above_the_free_molecule_eV": {"rev-vdW-DF2": 0.01, "r²SCAN+rVV10": -0.06, "optB88-vdW": 0.07, "RPBE": 0.86, "range": "0.92 eV, 368% of their mean size (0.13 eV without RPBE)", "signs": "differ"}, "reaction_energy_eV": {"rev-vdW-DF2": -0.23, "r²SCAN+rVV10": -0.32, "optB88-vdW": -0.22, "RPBE": -0.07, "range": "0.25 eV, 119% of their mean size (0.10 eV without RPBE)", "signs": "agree"}, "rates": {"about": "By transition-state theory, at kT/h over the highest in free energy of the top and the two sides, with no tunnelling, diffusion or count of equivalent paths. Where two fragments meet, a constant is per site, and is to be multiplied by both coverages. The adsorbate's atoms vibrate harmonically on a rigid slab, with imaginary modes and those under 50 cm⁻¹ raised to that, which understates the entropy of what is loosely bound.", "°C": [200, 300, 400], "forward": {"rev-vdW-DF2_zero_point_change_to_the_top_eV": -0.12, "rev-vdW-DF2_prefactor_over_the_top_at_300_°C_per_s": "1.4e+13", "log10_rate_constant_per_s": {"rev-vdW-DF2": [-0.2, 2.2, 3.9], "r²SCAN+rVV10": [-1.2, 1.4, 3.2], "optB88-vdW": [-0.4, 2.0, 3.8], "RPBE": [-1.8, 0.9, 2.8], "range": [1.6, 1.3, 1.1], "range_without_RPBE": [1.0, 0.8, 0.7]}}, "backward": {"rev-vdW-DF2_zero_point_change_to_the_top_eV": 0.05, "rev-vdW-DF2_prefactor_over_the_top_at_300_°C_per_s": "5.8e+12", "log10_rate_constant_per_s": {"rev-vdW-DF2": [-4.7, -1.7, 0.5], "r²SCAN+rVV10": [-6.6, -3.2, -0.8], "optB88-vdW": [-4.8, -1.7, 0.4], "RPBE": [-4.5, -1.5, 0.6], "range": [2.1, 1.7, 1.4], "range_without_RPBE": [1.9, 1.5, 1.3]}}, "from_the_gas": {"about": "Of an ideal gas that is trapped at every collision, and then either leaves or takes this step, on 15 sites a nm².", "collisions_per_site_and_s_at_10_Pa": [15000.0, 14000.0, 13000.0], "log10_chance_per_collision": {"rev-vdW-DF2": [-3.8, -3.7, -3.7], "r²SCAN+rVV10": [-2.9, -3.1, -3.1], "optB88-vdW": [-4.4, -4.3, -4.1], "RPBE": [-12.8, -11.2, -10.0], "range": [9.9, 8.1, 6.9], "range_without_RPBE": [1.5, 1.2, 1.0]}}}, "in_rev-vdW-DF2": {"apart": {"C2H4*": "C to 1 Si and 1 Ti; H to 1 Ti; C to 1 Si", "CH2*": "C to 1 Si and 2 Ti; H to 1 Ti"}, "along_the_path": {"before": {"eV_against_the_top_on_the_structures_mesh": -0.92, "parting_C1–C4_Å": 1.51, "bonded": "C to 2 Ti; C to 1 Si and 1 Ti"}, "top": {"eV_against_the_top_on_the_structures_mesh": 0.0, "parting_C1–C4_Å": 2.16, "bonded": "C to 1 Si and 2 Ti; H to 1 Ti; C to 1 Si and 1 Ti"}, "after": {"eV_against_the_top_on_the_structures_mesh": -1.16, "parting_C1–C4_Å": 3.26, "bonded": "C to 1 Si and 2 Ti; H to 1 Ti; C to 2 Si and 1 Ti"}}, "at_the_top": {"bonds_to_the_slab_Å": {"C1–Si(s)": [1.97], "C1–Ti(s)": [2.23, 2.54], "H3–Ti(s)": [2.09], "C4–Si(s)": [1.93], "C4–Ti(s)": [2.34]}, "own_bonds_Å": {"C1–H2": 1.1, "C1–H3": 1.13, "C4–H5": 1.1, "C4–H6": 1.1}, "bader_charge_e": -1.66, "bader_charges_e": {"C1": -0.88, "H2": 0.07, "H3": -0.08, "C4": -0.81, "H5": 0.02, "H6": 0.02}, "work_function_eV": {"clean": 4.38, "with_it": 4.05}, "d_band_centre_of_the_bonded_atoms_when_clean_eV": 1.09, "largest_move_of_a_slab_atom_Å": 0.3, "wavenumbers_cm-1": "378i 208 241 252 447 528 589 647 754 801 866 932 1328 1424 2604 2962 2996 3035", "structure_Å": "C1 0.00 0.00 1.25; H2 0.57 -0.30 2.14; H3 -0.74 0.74 1.68; C4 -1.28 -1.73 1.47; H5 -0.65 -2.41 2.06; H6 -1.88 -1.09 2.13; Ti(s) -0.35 -1.18 -0.61; Ti(s) -1.28 1.77 -0.06; Si(s) 1.25 0.73 -0.08; Si(s) -2.47 -2.43 0.12"}}, "notes": ["No barrier was sought between the gas and its adsorbed state."], "run_times": ["a search for a fragment's poses with the learned potential PET-MAD (78 atoms): 161 s on 16 vCPUs (AMD EPYC).", "a search for a step's saddles with the learned potential PET-MAD (78 atoms): 482 s on 16 vCPUs (AMD EPYC).", "rev-vdW-DF2 search for a saddle and its ends in our DFT code, with the learned potential PET-MAD choosing the steps (78 atoms): 565 s on 16 vCPUs (AMD EPYC).", "rev-vdW-DF2 relaxation of a slab in our DFT code (72 atoms): 31 s on 16 vCPUs (AMD EPYC).", "rev-vdW-DF2 single point on a slab in our DFT code, with a search for lower electronic states, 3 runs (72 to 78 atoms): 17 to 244 s each on 16 vCPUs (AMD EPYC, Intel Xeon).", "r²SCAN+rVV10 single point on a slab in our DFT code, with a search for lower electronic states, 2 runs (72 to 78 atoms): 97 to 178 s each on 16 vCPUs (AMD EPYC, Intel Xeon).", "optB88-vdW single point on a slab in our DFT code, with a search for lower electronic states, 2 runs (72 to 78 atoms): 41 to 48 s each on 16 vCPUs (AMD EPYC, Intel Xeon).", "RPBE single point on a slab in our DFT code, with a search for lower electronic states, 2 runs (72 to 78 atoms): 38 to 51 s each on 16 vCPUs (Intel Xeon).", "searches for saddles and their ends with a learned potential, and not DFT (78 atoms): 19 s on one shared H100.", "rev-vdW-DF2 force constants of an adsorbate by finite differences in our DFT code (78 atoms): 304 s on 16 vCPUs (AMD EPYC)."]}